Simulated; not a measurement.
{"formula": "Rb2PdF6", "space_group": "Fm-3m", "property": "point defect", "of": {"defect": "Sr on Rb's site"}, "method": {"name": "r²SCAN supercell at one k-point, searched from several starting structures in PBEsol, corrected for its size, and set against HSE06's band edges", "program": "VASP 6.6.1, with our DFT code for the band edges and the permittivity, and pydefect 0.10.1 for the correction"}, "notes": ["Charges from +1 to −1 were calculated, in a supercell of 54 atoms whose images lie 10.5 Å apart. There, at one mean-value k-point, away from Γ, VASP relaxed ten defect structures with PBEsol, and then, with r²SCAN, the best at each charge that the defect held. A relaxation stops, often at its first step in the second functional, once it is predicted to gain under 4 meV more in the first or 8 meV in the second, and that gain is counted. One that runs out of steps may have up to 50 meV left. The size correction (after Kumagai and Oba) uses a static permittivity of 4.9.", "Only the nearest neighbours are listed, so longer bonds may be left out. In such a compound of Pd, HSE06's gap may be too wide as well as too narrow, and the levels' depths err with it. The edges' error also passes into the formation energies of charged states, and of those with a shallow or localised carrier.", "The remaining notes are on the crystal's structure and ground state.", "In our tests on compounds of Rh, Ir, Pd, Pt or Au with oxygen or a halogen, the gap in r²SCAN was typically 30 to 50% narrower than HSE06's, which may itself be too wide."], "caution": "Some of these results are doubtful; see the notes after them.", "values": {"host_band_gap_eV": 4.61, "stable_charges": [1, 0], "further_charges_may_be_stable": true, "transition_levels": [{"charges": "+1/0", "above_valence_band_eV": 2.23, "below_conduction_band_eV": 2.38, "kind": "electron localised at the defect"}], "formation_energy_with_fermi_level_at_valence_band_top_eV": {"+1": -2.35, "0": -0.12}, "formation_energy_with_fermi_level_in_mid_gap_eV": -0.12, "growth_for_these_energies": {"favours_the_defect": "most", "chemical_potentials_from_elements_at_0_K_eV": {"Sr": -8.79, "Rb": -4.45}, "in_equilibrium_with": ["solid SrF₂ from the Materials Project", "solid SrPdF₄ from the Materials Project"]}, "unpaired_electrons": {"+1": 0, "0": 1}, "capture_of_a_carrier": {"charge_before": 0, "captures": "hole", "zero_phonon_line_eV": 2.24, "relaxation_energy_eV": 1.55, "mean_phonon_energy_meV": 42, "huang_rhys_factor": 37.0, "classical_barrier_to_nonradiative_capture_eV": 0.07, "emission_peak_if_radiative_eV": null, "emission_width_at_300_K_eV": null}}, "structure": {"cell": {"a": 8.538}, "sites": [["Rb", "8c", 0.25, 0.25, 0.25], ["Pd", "4a", 0, 0, 0], ["F", "24e", 0.2246, 0, 0]], "relaxed_in": "r²SCAN", "starting_structure": "a calculated one from the Materials Project"}, "ground_state": {"method": "r²SCAN", "program": "our DFT code", "energy_above_hull_meV_per_atom": 0, "magnetic_order": "none"}, "notes_on_the_results": {"notes": ["Its formation energy is below zero at every Fermi level, so either the crystal takes up this defect in bulk, or a competing phase that would limit it isn't listed.", "Aligned by the mean electrostatic potential, HSE06's valence-band top lies 1.32 eV below r²SCAN's, and its conduction-band bottom 0.54 eV above r²SCAN's, whose gap is 2.75 eV with the supercell's settings. Unless it is said below, a deep level stays put while those edges move, so its depth changes by that edge's shift.", "At the level (+1/0) the electron is localised on a single Pd (one with 6 F neighbours). Its energy is taken from the orbital that it fills, in the distorted cell with that orbital empty, since r²SCAN would spread it out, and moves with the conduction-band bottom from r²SCAN to HSE06. It isn't known whether the defect can turn negative, since no starting structure put a second electron into the first one's distortion.", "At a charge of +1, it has 12 F at 2.72 to 2.78 Å, where Rb had 12 F at 3.03 Å. At a charge of 0 the defect has the localised electron. 55% of its orbital is on one Pd, with 31% in all on two F nearby. The Pd's 6 bonds to F, of 1.92 Å, lengthen by between 0.03 and 0.23 Å.", "At a charge of 0 the defect can capture a hole from the valence-band top, which frees 2.24 eV. The atoms then move, by 4.2 amu^½ Å in mass-weighted distance, and give 1.55 eV to phonons, so the emission peaks at 0.68 eV. Of that relaxation, 0.51 eV is the correction for the cell's size, mostly for the ions' polarisation beyond it. The motion and its forces are only those within the cell. By the forces that set off that motion, the phonons' mean energy is 42 meV, and so the Huang–Rhys factor is 37. That makes the band 0.60 eV wide at half its height in the cold, and 0.73 eV at 300 K. The two states' parabolas cross 0.07 eV up, which is the classical barrier to capture without light. Any error in HSE06's gap passes into these energies. Stiff modes rule the phonons' mean energy, so the Huang–Rhys factor is a lower bound. By these energies so much of what the capture frees goes to phonons that it would hardly give light, so its peak and width are only for information. The hole is taken from its band's edge, though by this method it first traps itself in this crystal, by 0.88 eV, which would lower the zero-phonon line by as much. In our tests in GaN, this method's emission peaks were 0.15 to 0.9 eV too low.", "At a charge of −1 the extra electrons spread widely from each of the search's usual starting structures that settled in PBEsol, whose conduction band lies too low. A DX centre isn't ruled out.", "By this method an electron also traps itself in the perfect crystal, by 1.33 eV, so no more than the rest of its depth binds it to the defect.", "F₂ is taken as no richer than at 1000 K and 1 bar, and all else is at 0 K. With the Fermi level less than 2.35 eV above the valence-band top its energy is below zero, so it would form until it had pushed the Fermi level back.", "Another form of this crystal is 2 meV per atom lower, so this one may be unstable to a distortion that this supercell can't hold."], "on_the_method": {"known_error": "Twenty donors' levels were 0.15 eV from measured ones on average, but the seven deeper than 0.1 eV were 0.4 off and the worst 1.4; formation energies were 0.5 eV off for Schottky and Frenkel pairs, nearly all in halides, and a like calculation of neutral oxygen vacancies was 0.8 eV off."}}, "run_times": {"this_property": ["Our DFT code, r²SCAN single point (9 atoms, 4×4×4 k-mesh): 6 s on 4 vCPUs (AMD EPYC).", "Our DFT code, HSE06 single point (9 atoms, 4×4×4 k-mesh): 11 s on 16 vCPUs (AMD EPYC).", "Our DFT code, r²SCAN single point with band energies (9 atoms, 5×5×5 k-mesh, bands at 4 k-points): 7 s on 4 vCPUs (AMD EPYC).", "Our DFT code, r²SCAN DFPT Γ-point phonons, permittivity and Born charges with their ground state (9 atoms, 5×5×5 k-mesh, further k-points of its own for the field's response): 17 s on 16 vCPUs (AMD EPYC).", "pydefect, finite-size charge corrections, 18 runs: 2 to 3 s each on 4 vCPUs (AMD EPYC), summing to 38 s.", "Its runs, timed or not, include those on the perfect crystal, and any on an element, but not those behind its hull of competing phases."]}}